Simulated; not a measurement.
{"formula": "ScNi4Sn", "space_group": "F-43m", "property": "electron–phonon coupling and superconductivity", "method": {"name": "Harmonic phonons and their coupling to the electrons by linear response in PBEsol, with spin–orbit coupling, and then the isotropic Eliashberg equations, with an assumed μ* of 0.13, the conventional value (arXiv:cond-mat/9604124), which we take at the phonons' root mean square energy", "program": "dft", "known_error": "In our tests on 11 heavy superconductors it gave 0.4 to 3.4 times the measured transition temperatures, and typically 0.8 times."}, "notes": ["The mesh of phonons stands for a supercell 12 Å wide. The electrons' smearing of 0.4 eV, with which the phonons were calculated, can hide a weak charge-density wave. For the sums over the Fermi surface, the phonons and their coupling were interpolated onto a much denser mesh.", "In our test, V and two compounds of Ni got three to five times their measured transitions, and other crystals that are rich in V, Cr or Ni may too.", "A transition temperature of zero means that none was found down to 0.1 K.", "Our own script gets the gap at 0 K, which is Δ and not 2Δ, from the isotropic transition by Mitrović's fit, the coherence length from that gap, and the penetration depth from λ and the plasma energy, as means over directions for a crystal without defects.", "It's in PBEsol since the DFT code's linear response in r²SCAN doesn't take spin–orbit coupling."], "caution": "Some of these results are doubtful; see the notes after them.", "values": {"electron_phonon_coupling_lambda": 0.39, "lambda_by_the_element_that_moves": {"Sc": 0.04, "Ni": 0.26, "Sn": 0.09}, "three_lowest_branches_share_of_lambda_percent": 43, "most_strongly_coupled_share_of_the_zone_that_gives_half_of_lambda_percent": 45, "superconducting_temperature_K": 0.19, "superconducting_temperature_at_other_mu_star_K": {"0.10": 0.47, "0.16": 0}, "superconducting_temperature_anisotropic_K": 0.3, "superconducting_temperature_by_mcmillans_formula_K": 0.22, "superconducting_temperature_by_allen_and_dynes_formula_K": 0.22, "superconducting_gap_meV": 0.029, "london_penetration_depth_nm": 82, "coherence_length_nm": 1300, "sommerfeld_coefficient_with_phonon_enhancement_mJ_per_K2_per_mol_of_formula_units": 13, "states_of_both_spins_at_fermi_level_per_eV_per_atom": 0.65, "plasma_energy_eV": 2.8, "root_mean_square_fermi_speed_1e6_m_per_s": 0.25, "coupling_weighted_logarithmic_mean_phonon_energy_meV": 13, "coupling_weighted_root_mean_square_phonon_energy_meV": 18, "lambda_times_mean_square_phonon_energy_meV2": 120, "phonon_energy_below_which_half_of_lambda_lies_meV": 11, "highest_phonon_energy_meV": 44}, "structure": {"cell": {"a": 6.837}, "sites": [["Sc", "4a", 0, 0, 0], ["Ni", "16e", 0.6249, 0.6249, 0.6249], ["Sn", "4c", 0.25, 0.25, 0.25]], "relaxed_in": "r²SCAN", "starting_structure": "a measured one from the Crystallography Open Database"}, "ground_state": {"method": "r²SCAN", "program": "dft", "energy_above_hull_meV_per_atom": 0, "magnetic_order": "none"}, "notes_on_the_results": {"notes": ["The values aren't for the structure given, but for the one to which it relaxes again in PBEsol without spin–orbit coupling, where its volume is 1.2% smaller.", "The density of states is averaged over much less than 0.1 eV, and a mean over that range differs from it.", "The anisotropic transition temperature is from equations that let the gap vary over the Fermi surface, and follow the density of states away from the Fermi level. At a quarter of that temperature, the middle 90% of the states at the Fermi level have gaps of 0.035 to 0.057 meV, a spread of 54% of their mean. With a transition under 1 K, that spread is unsure, and isn't among the values.", "With an eighth of the points on the mesh for the Fermi surface, λ comes out 1% lower, and the transition within 0.1 K. The full mesh's density of states is within 3% of the converged one. The phonons' own mesh wasn't refined. At q = (0.5, 0.5, 0.5) in the reciprocal axes of the cell that is given, where a distortion would double the primitive cell, the phonons are merely interpolated, so an instability there could be missed."]}, "run_times": {"this_property": ["PBEsol single point, 2 runs (6 atoms): 4 s (5×5×5 k-mesh) and 7 s (10×10×10 k-mesh) on 4 vCPUs (AMD EPYC).", "PBEsol relaxation (6 atoms, 8×8×8 k-mesh, 5 steps): 10 s on 4 vCPUs (AMD EPYC).", "PBEsol+SOC DFPT electron–phonon coupling with its ground state, Boltzmann resistivity and Eliashberg equations (6 atoms, 432 k-points, 16-point q-mesh, 8,192-point fine k- and q-mesh): 2.1 h on 60 vCPUs (Intel Xeon).", "Together these used 128 vCPU-hours."]}}